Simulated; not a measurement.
{"formula": "Ta2RuPtSn2", "space_group": "I-42d", "property": "doping limits", "method": {"name": "r²SCAN supercells of the charged native defects, at one k-point, corrected for their size, and set against HSE06's band edges", "program": "VASP 6.6.1, with our DFT code for the band edges and the permittivity, and pydefect 0.10.1 for the correction", "known_error": "Where two crystals' limits differed by 0.75 eV or more, the one with the lower value had reached the higher measured carrier density in 26 of 26 p-type pairs, mostly against three oxides, and 36 of 47 n-type ones, and in wide gaps the limits can be too hopeful by 0.7 eV or more."}, "notes": ["A limit is the Fermi level at which the first of these native defects costs nothing, and says nothing of whether a dopant dissolves or is shallow.", "The remaining notes are on the crystal's structure and ground state.", "In an intermetallic compound, boride, carbide or silicide of a transition metal, the gap in r²SCAN can be too wide as well as too narrow."], "structure": {"cell": {"a": 6.205, "c": 12.374}, "sites": [["Ta", "8d", 0.2424, 0.25, 0.125], ["Ru", "4a", 0, 0, 0], ["Pt", "4b", 0, 0, 0.5], ["Sn", "8d", 0.7547, 0.25, 0.125]], "relaxed_in": "r²SCAN", "starting_structure": "a calculated one from the Open Quantum Materials Database"}, "values": {"host_band_gap_eV": 1.44, "p_type_limit_above_valence_band_eV": 0.5, "n_type_limit_below_conduction_band_eV": 0.3, "growth_for_these_limits": "the best for each doping"}, "ground_state": {"method": "r²SCAN", "program": "our DFT code", "energy_above_hull_meV_per_atom": 0, "magnetic_order": "none"}, "notes_on_the_results": {"notes": ["The limits are from vacancies of Ta, Ru, Pt and Sn; interstitial Ta, Ru, Pt and Sn; the antisites Ta on Ru, Ta on Pt, Ta on Sn, Ru on Ta, Ru on Pt, Ru on Sn, Pt on Ta, Pt on Ru, Pt on Sn, Sn on Ta, Sn on Ru and Sn on Pt. Net charges are in brackets, with any spin. The elements' usual charges are no guide here, so each is taken with its electrons paired at growing charges of both signs, up to one that is too great for it, and beyond 4 only as far as its ions' full charges lead. Unpaired electrons are tried where one of those states has a level for them. A listed state needn't be the defect's stable one anywhere in the gap, and at a high charge may include carriers that the host traps beside it. A defect that rebuilds its bonds in a way that wasn't calculated may cost less, which would make a limit too hopeful. The supercell has 60 atoms, and its images lie 11.6 Å apart. There, at one mean-value k-point, away from Γ, VASP relaxed 308 defect structures with PBEsol, and then, with r²SCAN, each defect's best at each charge that it held. A relaxation stops, often at its first step in the second functional, once it is predicted to gain under 4 meV more in the first or 8 meV in the second, and that gain is counted. One that runs out of steps may have up to 50 meV left. The size correction (after Kumagai and Oba) uses a static permittivity of 27 to 28 by axis.", "Aligned by the mean electrostatic potential, HSE06's valence-band top lies 0.24 eV below r²SCAN's, and its conduction-band bottom 0.15 eV above r²SCAN's, whose gap is 1.05 eV with the supercell's settings. These values leave out spin–orbit coupling, which narrows the ground state's gap by 0.05 eV. The chemical potentials are bounded by the crystal's competing phases, calculated in our DFT code with r²SCAN at 0 K. Any lower form of its own formula is ignored.", "p-type limit: 0.50 eV, counted from the valence-band top into the gap. With the Fermi level there, Pt on Ru (2+) costs nothing. This is in the growth that favours p-type doping most, with chemical potentials, counted from the elements at 0 K, of −0.15 eV for Ta, −0.81 eV for Ru, −1.72 eV for Pt and 0.00 eV for Sn, in equilibrium with elemental Sn, solid Ta₃Ru from Alexandria and solid Ta₂Ru₃Sn₂ from OQMD. The limit depends on how stable solid Ta₃Ru and solid Ta₂Ru₃Sn₂ really are, for which only a predicted structure was used.", "In that growth, with the Fermi level at the valence-band top, the formation energies, in the order in which the donors would pin it, are −1.00 eV for Pt on Ru (2+), −0.04 eV for interstitial Ru (2+), 0.24 eV for interstitial Ta (4+, spin 1/2), 0.43 eV for interstitial Ta (5+), 0.28 eV for interstitial Ta (3+, spin 1), 1.25 eV for Sn on Pt (4+), 1.29 eV for interstitial Sn (4+), 0.69 eV for interstitial Ta (2+, spin 3/2), 1.40 eV for interstitial Pt (4+), 2.12 eV for Sn on Ru (5+, spin 1/2), 1.30 eV for interstitial Pt (3+, spin 1/2), 1.44 eV for Ta on Sn (3+), 2.13 eV for Sn on Ta (4+, spin 3/2), 1.80 eV for interstitial Sn (3+, spin 1/2), 1.83 eV for Sn on Pt (3+, spin 1/2), 2.46 eV for Sn on Ru (4+, spin 1), 1.23 eV for Ta on Sn (2+, spin 1/2), 1.99 eV for Sn on Ta (3+, spin 1), 2.04 eV for Ru on Ta (3+), 1.38 eV for interstitial Pt (2+), 2.91 eV for Ru on Sn (4+), 3.13 eV for Pt on Ta (4+, spin 1/2), 1.66 eV for the Ru vacancy (2+), 1.74 eV for Sn on Ta (2+, spin 1/2), 3.67 eV for Ta on Ru (4+, spin 3/2), 2.86 eV for Ru on Sn (3+, spin 1/2), 2.89 eV for Pt on Ta (3+), 2.92 eV for Sn on Ru (3+, spin 3/2), 3.93 eV for Pt on Sn (4+), 2.03 eV for Ru on Ta (2+, spin 1/2), 1.04 eV for interstitial Ru (+, spin 1/2), 3.40 eV for Ta on Ru (3+, spin 2), 3.54 eV for Pt on Sn (3+, spin 1/2), 2.40 eV for interstitial Sn (2+), 1.21 eV for Ta on Sn (+), 2.62 eV for Sn on Pt (2+, spin 1), 2.89 eV for Pt on Ta (2+, spin 1/2), 4.35 eV for Ta on Pt (3+), 1.50 eV for interstitial Ta (+, spin 1), 3.09 eV for Ru on Sn (2+), 3.12 eV for the Pt vacancy (2+), 1.60 eV for Sn on Ta (+), 3.33 eV for Pt on Sn (2+), 3.55 eV for Ta on Ru (2+, spin 1/2), 3.73 eV for the Sn vacancy (2+), 3.79 eV for Sn on Ru (2+, spin 1), 3.83 eV for Ta on Pt (2+, spin 1/2), 2.16 eV for interstitial Pt (+, spin 1/2), 2.24 eV for Ru on Ta (+, spin 1), 2.80 eV for the Ru vacancy (+, spin 1/2), 3.05 eV for Pt on Ta (+), 3.39 eV for the Ta vacancy (+), 3.50 eV for Ru on Sn (+, spin 1/2), 3.57 eV for Sn on Pt (+, spin 3/2), 3.68 eV for Ta on Ru (+), 3.73 eV for Pt on Sn (+, spin 1/2), 4.18 eV for the Sn vacancy (+, spin 1/2), 4.54 eV for Ta on Pt (+, spin 1) and 4.89 eV for Sn on Ru (+, spin 1/2). Where a defect costs more at a greater charge, by these energies it never takes that charge with the Fermi level in the gap. For a lower form of interstitial Sn (2+) there is only a rough estimate from PBEsol, by which it would pin the Fermi level later. Pt on Ru (2+) has 4 Ta at 2.71 Å and 4 Sn at 2.71 Å, where Ru had 4 Ta at 2.66 Å and 4 Sn at 2.67 Å.", "n-type limit: 0.30 eV, counted from the conduction-band bottom into the gap. With the Fermi level there, Ru on Pt (2−) costs nothing. By HSE06's edges that is too near the edge to tell whether n-type doping is hindered. This is in the growth that favours n-type doping most, with chemical potentials, counted from the elements at 0 K, of −0.12 eV for Ta, −1.09 eV for Ru, −1.49 eV for Pt and 0.00 eV for Sn, in equilibrium with elemental Sn, solid Ta₄Pt₅Sn₅ from OQMD and solid Ta₁₃Pt₃ from our own calculations. The limit depends on how stable solid Ta₄Pt₅Sn₅ and solid Ta₁₃Pt₃ really are, for which only a predicted structure was used.", "In that growth, with the Fermi level at the conduction-band bottom, the formation energies, in the order in which the acceptors would pin it, are −0.60 eV for Ru on Pt (2−), 0.32 eV for the Ta vacancy (5−), 0.72 eV for the Ta vacancy (4−, spin 1/2), 0.50 eV for Sn on Ta (2−, spin 1/2), 0.27 eV for Sn on Ta (−), 0.81 eV for Sn on Ta (3−), 1.22 eV for the Ta vacancy (3−), 1.95 eV for Pt on Sn (4−), 1.73 eV for Ta on Ru (3−), 2.31 eV for Ta on Pt (4−, spin 1/2), 2.42 eV for Pt on Ta (4−, spin 1/2), 2.16 eV for Ta on Sn (3−), 2.18 eV for Pt on Sn (3−, spin 1/2), 3.83 eV for Ru on Sn (5−, spin 1/2), 0.77 eV for Ru on Pt (−, spin 1/2), 3.37 eV for Ru on Ta (4−, spin 3/2), 2.55 eV for Ta on Pt (3−), 3.41 eV for the Pt vacancy (4−), 3.48 eV for the Sn vacancy (4−), 2.63 eV for Pt on Ta (3−, spin 1), 3.54 eV for Ru on Sn (4−, spin 1), 1.81 eV for the Ta vacancy (2−, spin 1/2), 2.79 eV for Ru on Ta (3−, spin 2), 2.06 eV for Ta on Sn (2−, spin 1/2), 3.11 eV for the Pt vacancy (3−, spin 1/2), 2.12 eV for Ta on Ru (2−, spin 1/2), 3.25 eV for Ru on Sn (3−, spin 3/2), 3.52 eV for the Sn vacancy (3−, spin 1/2), 2.63 eV for Pt on Sn (2−, spin 1), 2.82 eV for Ru on Ta (2−, spin 5/2), 2.89 eV for Pt on Ta (2−, spin 1/2), 2.94 eV for the Pt vacancy (2−), 3.00 eV for Ta on Pt (2−, spin 1/2), 3.58 eV for Ru on Sn (2−, spin 1), 3.69 eV for the Ru vacancy (2−), 3.73 eV for the Sn vacancy (2−, spin 1), 2.14 eV for Ta on Sn (−), 2.51 eV for the Ta vacancy (−), 2.68 eV for Ta on Ru (−), 5.38 eV for Sn on Pt (2−, spin 1), 2.90 eV for the Pt vacancy (−, spin 1/2), 3.18 eV for interstitial Ta (−), 6.39 eV for Sn on Ru (2−), 3.20 eV for Ru on Ta (−, spin 1), 3.24 eV for Pt on Sn (−, spin 3/2), 3.25 eV for Pt on Ta (−, spin 1), 7.15 eV for interstitial Sn (2−), 3.61 eV for Ta on Pt (−), 3.68 eV for the Ru vacancy (−, spin 1/2), 3.99 eV for Ru on Sn (−, spin 1/2), 4.20 eV for the Sn vacancy (−, spin 1/2), 5.12 eV for Sn on Pt (−, spin 3/2), 6.11 eV for Sn on Ru (−, spin 1/2) and 7.02 eV for interstitial Sn (−, spin 1/2). Where a defect costs more at a greater charge, by these energies it never takes that charge with the Fermi level in the gap. For a lower form of interstitial Sn (2−) there is only a rough estimate from PBEsol, by which it would pin the Fermi level later. Ru on Pt (2−) has 4 Sn at 2.66 Å and 4 Ta at 2.66 Å, where Pt had 4 Sn at 2.70 Å and 4 Ta at 2.71 Å.", "The Ta vacancy (3+), the Ta vacancy (2+), the Ru vacancy (4+), the Ru vacancy (3+), the Pt vacancy (4+), the Pt vacancy (+), the Pt vacancy (3+), the Sn vacancy (4+), the Sn vacancy (3+), interstitial Ru (4+), interstitial Ru (3+), Ta on Pt (4+), Ta on Sn (5+), Ta on Sn (4+), Ru on Pt (2+), Ru on Pt (+), Ru on Sn (6+), Ru on Sn (5+), Pt on Ru (4+), Pt on Ru (3+), Pt on Sn (6+) and Pt on Sn (5+) are left out, since each doesn't hold that charge here, and takes electrons from the valence band or from distant atoms. The Ru vacancy (4−), the Ru vacancy (3−), interstitial Ta (3−), interstitial Ta (2−), interstitial Ru (2−), interstitial Ru (−), interstitial Pt (2−), interstitial Pt (−), interstitial Sn (4−), interstitial Sn (3−), Ru on Pt (4−), Ru on Pt (3−), Pt on Ru (2−), Pt on Ru (−), Sn on Ta (5−), Sn on Ta (4−), Sn on Ru (4−), Sn on Ru (3−), Sn on Pt (4−) and Sn on Pt (3−) are left out, since each doesn't hold that charge here, and gives electrons to the conduction band or to distant atoms. Whether a defect holds a charge was tested only in PBEsol or r²SCAN, so a state that is left out might be held with the Fermi level between r²SCAN's band edge and HSE06's. A hole or an electron in a wide orbital that is made of a band's own states is taken to move with that band's edge from r²SCAN to HSE06. The formation energies above include that change, which is 0.49 eV for the Ta vacancy (+), 0.15 eV for the Ru vacancy (+, spin 1/2), 0.49 eV for the Pt vacancy (2+), 0.49 eV for interstitial Ta (5+), 0.24 eV for interstitial Ta (4+, spin 1/2), 0.15 eV for interstitial Ru (+, spin 1/2), 0.49 eV for interstitial Pt (4+), 0.24 eV for interstitial Pt (3+, spin 1/2), 0.49 eV for Ta on Ru (+), 0.24 eV for Ta on Ru (3+, spin 2), 0.49 eV for Ta on Ru (2+, spin 1/2), 0.49 eV for Ta on Ru (4+, spin 3/2), 0.49 eV for Ta on Pt (+, spin 1), 0.49 eV for Ta on Pt (3+), 0.49 eV for Ta on Sn (3+), 0.24 eV for Ta on Sn (2+, spin 1/2), 0.49 eV for Ru on Ta (3+), 0.24 eV for Ru on Ta (2+, spin 1/2), 0.49 eV for Pt on Ta (3+), 0.24 eV for Pt on Ta (2+, spin 1/2), 0.73 eV for Pt on Ta (4+, spin 1/2), 0.49 eV for Pt on Sn (4+), 0.24 eV for Pt on Sn (3+, spin 1/2), 0.49 eV for Sn on Ta (+), 0.98 eV for Sn on Ta (3+, spin 1), 0.73 eV for Sn on Ta (2+, spin 1/2), 0.98 eV for Sn on Ta (4+, spin 3/2), 0.61 eV for the Ru vacancy (2−), 0.45 eV for the Ru vacancy (−, spin 1/2), 0.30 eV for the Pt vacancy (2−), 0.61 eV for the Pt vacancy (4−), 0.15 eV for the Pt vacancy (−, spin 1/2), 0.45 eV for the Pt vacancy (3−, spin 1/2), 0.91 eV for interstitial Ta (−), 0.61 eV for interstitial Sn (2−), 0.45 eV for interstitial Sn (−, spin 1/2), 0.30 eV for Ru on Ta (4−, spin 3/2), 0.24 eV for Ru on Pt (−, spin 1/2), 0.30 eV for Sn on Ta (3−), 0.15 eV for Sn on Ta (2−, spin 1/2), 0.30 eV for Sn on Ru (2−), 0.15 eV for Sn on Ru (−, spin 1/2), 0.30 eV for Sn on Pt (2−, spin 1) and 0.15 eV for Sn on Pt (−, spin 3/2)."]}, "run_times": {"this_property": ["Our DFT code, r²SCAN single point (12 atoms, 36 k-points): 12 s on 4 vCPUs (Intel Xeon).", "Our DFT code, HSE06 single point with band energies (12 atoms, 75 k-points, bands at 4 k-points): 81 s on 16 vCPUs (AMD EPYC).", "Our DFT code, r²SCAN single point with band energies (12 atoms, 75 k-points, bands at 4 k-points): 10 s on 4 vCPUs (Intel Xeon).", "Our DFT code, r²SCAN DFPT Γ-point phonons, permittivity and Born charges with their ground state (12 atoms, 5×5×5 k-mesh, further k-points of its own for the field's response): 80 s on 16 vCPUs (AMD EPYC).", "pydefect, finite-size charge corrections, 487 runs: 1 to 4 s each on 4 vCPUs, summing to 18 min.", "Its runs, timed or not, include those on the perfect crystal, and any on an element, but not those behind its hull of competing phases."]}}